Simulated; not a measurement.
{"formula": "ScPt6Cu5", "space_group": "P2/m", "property": "Bader charges", "method": {"name": "r²SCAN, with Bader's analysis of the density", "program": "our DFT code", "known_error": "In our tests on over 100 crystals, our DFT code's and VASP's mean charges of an element differed by 0.01 e in the median, and by about 0.3 e at most, in perchlorates, where our DFT code's match a calculation with all the electrons."}, "notes": ["Sites are numbered by element in the order of the structure's list, and are given only where an element's atoms differ by 0.05 e or more.", "A Bader charge is not an oxidation state: in a salt it's usually smaller, and in an alloy it also counts how the atoms share the space.", "Our own script averages the atoms' charges, and gives any maximum of the density on a bond between two like atoms of a non-metal or metalloid to those atoms.", "Electrons between the atoms, as in an electride, count as an atom's unless the density has a maximum there.", "The values leave out spin–orbit coupling."], "values": {"mean_charges_e": {"Sc": 1.67, "Pt": -0.57, "Cu": 0.35}, "charges_of_unlike_sites_e": {"Pt1": -0.65, "Pt2": -0.53, "Cu1": 0.28, "Cu2": 0.34, "Cu3": 0.4}, "mean_basin_volumes_Å3": {"Sc": 8.9, "Pt": 17.8, "Cu": 10.5}}, "structure": {"cell": {"a": 4.578, "b": 5.579, "c": 6.616, "beta": 94.44}, "sites": [["Sc", "1a", 0, 0, 0], ["Pt", "2j", 0.5, 0.2555, 0], ["Pt", "4o", 0.1712, 0.253, 0.3388], ["Cu", "1b", 0, 0.5, 0], ["Cu", "2m", 0.3385, 0, 0.6642], ["Cu", "2n", 0.328, 0.5, 0.6742]], "relaxed_in": "r²SCAN", "starting_structure": "a calculated one from the Alexandria database"}, "ground_state": {"method": "r²SCAN", "program": "our DFT code", "energy_above_hull_meV_per_atom": 58, "magnetic_order": "none"}, "run_times": {"this_property": ["Our DFT code, r²SCAN single point with Bader charges (12 atoms, 540 k-points): 46 s on 16 vCPUs (Intel Xeon)."]}}